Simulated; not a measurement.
{"formula": "ZrMn2", "space_group": "P6_3/mmc", "property": "magnetic ground state among collinear orders", "method": {"name": "r²SCAN", "program": "dft", "known_error": "On metals of V to Ni other than oxides and halides in our tests, it told rightly whether a magnet has a net moment or is an antiferromagnet in 82 of 96, made strong magnets' net moments 14% too large on average, and gave moments to 13 of 22 that have no magnetic order."}, "notes": ["The moments are spins alone, and a site's is that within a sphere whose radius is about 0.4 of its atom's shortest bond.", "A label such as Mn1 counts that element's sites, in the structure's order.", "r²SCAN can give a metal moments that are too large, or that the real one lacks, and can choose the wrong order.", "r²SCAN's large moments on Mn made several metals' volumes over 5% too large in our tests."], "caution": "Some of these results are doubtful; see the notes after them.", "structure": {"cell": {"a": 5.241, "c": 8.384}, "sites": [["Zr", "4f", "1/3", "2/3", 0.069], ["Mn", "2a", 0, 0, 0], ["Mn", "6h", 0.8294, 0.6588, 0.25]], "relaxed_in": "r²SCAN", "starting_structure": "a calculated one from the Materials Project"}, "values": {"magnetic_order": "antiferromagnetic", "kind_of_order_is_decided_in_this_method": true, "net_moment_μB_per_formula_unit": 0.0, "site_moments_μB": {"Zr": [0.31, -0.31], "Mn1": [3.4, -3.4], "Mn2": [3.33, -3.33, 3.23, -3.23]}, "list_of_orders": [{"order": "the ground state's order (spins opposed in 2/3 of the Mn2–Mn2 pairs at 2.56 Å and all of the Mn1–Mn2 pairs at 2.61 Å)", "energy_meV_per_magnetic_atom": -159}, {"order": "spins opposed in none of the Mn2–Mn2 pairs at 2.56 Å and all of the Mn1–Mn2 pairs at 2.61 Å", "energy_meV_per_magnetic_atom": -113}, {"order": "spins opposed in 2/3 of the Mn2–Mn2 pairs at 2.56 Å and half of the Mn1–Mn2 pairs at 2.61 Å", "energy_meV_per_magnetic_atom": -87}, {"order": "parallel spins on Mn1 and Mn2 with Zr opposed", "energy_meV_per_magnetic_atom": 0}]}, "ground_state": {"method": "r²SCAN", "program": "dft", "energy_above_hull_meV_per_atom": 0}, "notes_on_the_results": {"notes": ["By their coarse meshes of k-points, the list's energies can be several meV off.", "Spins are opposed in 2/3 of the Mn2–Mn2 pairs at 2.56 Å and in all of the Mn1–Mn2 pairs at 2.61 Å.", "This is the lowest state found from 39 collinear starts. The list's distances and energies, per Mn, are from rougher runs with fewer k-points, on one structure close to the final one. With the two compared states relaxed and with the full k-points, this state lies 150 meV per Mn below the state whose large Mn spins are parallel. The list leaves out further states, from +13.9 up.", "By our own fit to the orders' energies, the couplings compete. So a non-collinear order, which this search leaves out, may be lower.", "In its magnetic order, a distortion strains the crystal by up to 1.3% and shifts atoms by up to 0.08 Å, which is averaged out in the structure that is given."]}}